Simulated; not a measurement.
{"subject": "A step of wet etching: the Si–H bond of Si(SiH₃)(OH)₂–H, attacked in water by OH⁻, with 3 further water molecules", "context": "The cluster is a free molecule that stands for one site of silicon, with no lattice to hold it. The etchant is met in TMAH, KOH and ammonia baths. Clusters and etchants are crossed systematically, so this needn't be a workable etch, and one step's rate isn't a film's etch rate.", "cluster_smiles": "O[Si:1](O)([SiH3])[H:2]", "etchant_smiles": "[OH-:3]", "numbered_atoms": "1 is the centre, 2 leaves it, and 3 or an atom like it attacks. Protons on N, O, S and halogens are free to move, so the names are of the starting forms.", "total_charge": -1, "method": {"search": "A learned potential (OrbMol-v2), with a correction for the solvent that we fitted to DFT, searched at random for the complexes, intermediates and saddles, with protons passing directly or by way of the other molecules. It kept only paths on which the named etchant breaks the named bond, though a water may bind the centre too, and which leave the cluster's other bonds whole. So an attack by another of the molecules, on another bond or on a capping group may be faster. Most of that search ran on a quicker network that we taught to copy the potential, which then refined the lowest. All structures are closed shells, so no path by way of radicals, or of the solid's own electrons and holes, was searched.", "structures_and_vibrations": "B3LYP-D4 in PySCF, in a C-PCM continuum of water with SMD's radii (but at least 2 Å for metals), then converged the lowest candidates, followed each saddle downhill to both its ends by relaxations in short steps, and gave the vibrations, by differences of its forces. Its basis is def2-SVP on H to F, and def2-TZVP on heavier atoms without the main groups' f functions, with diffuse functions on N, chalcogens and halogens. Every structure, vibration and energy here is from DFT or beyond. ", "energies": "Final energies are single points by PySCF, in the def2-TZVPD basis with density fitting, in SMD's continuum of water at 25 °C, with SMD18's radii for Br and I and at least 2 Å for each metal. Elements past Kr have def2's scalar-relativistic core potentials, and there is no other relativity, no spin–orbit coupling and no counterpoise correction. The second continuum is C-PCM, with 1.2 times the van der Waals radii (1.32 Å for H, and at least 2.4 Å for metals) and no surface tensions. The values in a vacuum are on the same structures. There most ions with two or more negative charges don't bind their last electrons, which only the basis holds in. CCSD(T) is a composite estimate of its basis limit in a vacuum, with ωB97M-V's solvation energy added: Hartree–Fock in quadruple zeta, MP2's correlation extrapolated from triple and quadruple zeta (both by PySCF), and Psi4's DLPNO-CCSD(T) less its local MP2 in triple zeta, with its normal cut-offs, but for a tight one on pairs and looser ones on triples. The bases are jun-cc-pV(n+d)Z for H, B to F and Al to Cl, cc-pwCVnZ for the d block, and aug-cc-pwCVnZ less its highest diffuse shell for the heavier p block, with core potentials from Cu on. The d block's outer cores and the heavier p block's d shells are correlated, and other cores are frozen. On 14 small reactions of ours, the local approximation was 0.014 eV (0.6% of their mean size) from canonical CCSD(T) on average, and at most 0.04 eV (3%), and bound every complex a little too weakly.", "charges_and_bond_orders": "Charges, Wiberg's bond orders (both in intrinsic atomic orbitals) and frontier levels are ωB97M-V's in SMD. Atoms are numbered by their lines in that point's own structure, and angles are in degrees.", "free_energies": "A free energy adds to each method's energy the zero-point and thermal terms of a rigid rotor and harmonic oscillator, with Grimme's free-rotor entropy for soft modes, at 1 mol/L. Each state is the lowest arrangement that was found for it, with no symmetry number or entropy of conformers, so values are for one bond. Changes of conformer and of hydrogen bonds, the moves of protons away from an intermediate's centre or within the reactants' and products' complexes, and a metal's uptake of water are all taken to be fast.", "barriers_and_rates": "The barrier is the largest rise in free energy along the path, from the separate reactants, their complex, or any intermediate that is reached before that rise's top. B3LYP-D4, with estimated thermal terms, judges which minima off the path are so reached. But where such a minimum seemed deep enough to raise the barrier, and its way in lay within about 30 kJ/mol of that top, ωB97M-V at 25 °C settles it for all methods. Every method's barrier is along the path that is lowest by ωB97M-V, which needn't be its own lowest. Rates are Eyring's, with no tunnelling or recrossing. The continuum is that of pure water at 25 °C at every temperature, which is a rough stand-in for a hot or concentrated bath, and its own entropy is counted in the energy. Bringing molecules together costs a gas's entropy here, so a barrier from the separate reactants probably grows too fast with temperature, by roughly 15 kJ/mol in 100 K, and these rates give no reliable activation energy."}, "known_errors": "These calculations missed their check against measurements, in every method. On 31 measured rates of molecules in water, ωB97M-V's barriers are 13 kJ/mol (17%) off on average, which is over a hundredfold in rate. It orders 49 of 53 clearly different pairs of molecules' rates rightly, but its differences are about as far off as the measured ones are large. Against 19 etch rates of Si, Ge and their compounds, each taken as one site's barrier, it's 27 kJ/mol (30%) off, and orders only 16 of 21 clear pairs rightly, so it doesn't predict selectivities. Its 22 activation energies are 30 kJ/mol (51%) too low on average. No molecule tested an oxidation, fluoride's attack on Si, or any bond of Si or Ge but Si–O, and nothing tested HfO₂, ZrO₂, a low-k film or any III–V compound but AlN. For Si–Si and Si–H bonds, ωB97M-V's barriers are 4 kJ/mol (5%) off on average against five etch rates of silicon, in baths with no oxidant. Water's own path also runs in such a bath, so a barrier above water's doesn't mean that this etchant slows the step. In our own tests, three new searches in place of the one, with an earlier and less thorough way of following them up, moved 102 barriers by 4 kJ/mol (6%) on average, 13 of them by over 10, and by at most 26. Converging and vibrating the structures again in a triple-zeta basis on every atom moved 21 smaller cases' barriers by 1.2 kJ/mol (1.4%) on average, and by at most 4. The forces leave out the grid's response. Adding it, on a finer grid, moved 34 structures' free energies by 0.3 kJ/mol on average (0.4% of a typical barrier), and by at most 3.", "separate_reactants": {"about": "The zero of every level is the cluster alone at 1 mol/L, and the etchant together with its waters at 1 mol/L, each in the continuum.", "cluster": {"centre": "Si2", "centre's_charge": 1.24, "centre's_neighbours": [{"atoms": "Si2–H6", "group": "H, which leaves", "length_ang": 1.486, "bond_order": 0.87, "charge": -0.21}, {"atoms": "Si2–O1", "group": "OH", "length_ang": 1.658, "bond_order": 0.75, "charge": -0.92, "hydrogen_bonds_accepted": 0, "angle_from_the_leaving_atom": 109}, {"atoms": "Si2–O3", "group": "OH", "length_ang": 1.658, "bond_order": 0.75, "charge": -0.92, "hydrogen_bonds_accepted": 0, "angle_from_the_leaving_atom": 109}, {"atoms": "Si2–Si4", "group": "SiH₃", "length_ang": 2.342, "bond_order": 0.96, "charge": 0.35, "angle_from_the_leaving_atom": 115}], "highest_filled_eV": -10.141, "lowest_empty_eV": 0.832}, "etchant_with_its_waters": {"molecules": "OH⁻ + 3 H₂O", "highest_filled_eV": -9.85}}, "mechanism": "associative: the centre takes a new group, and the bond breaks afterwards", "lowest_path_found": [{"point": "the reactants' complex", "molecules": "Si₂H₅O₂⁻ + 4 H₂O", "free_energy_at_25_C_kJ_per_mol": {"ωB97M-V": -10.0, "PBE0-D3(BJ)": -13.7, "r²SCAN-D4": -18.7, "LC-ωPBE-D3(BJ)": -4.0, "CCSD(T)": -8.9, "ωB97M-V in C-PCM": -12.8}, "energy_without_thermal_terms_by_ωB97M-V_kJ_per_mol": -87.2, "centre": "Si2", "centre's_charge": 1.23, "centre's_neighbours": [{"atoms": "Si2–H5", "group": "H, which leaves", "length_ang": 1.498, "bond_order": 0.84, "charge": -0.23}, {"atoms": "Si2–O1", "group": "O", "length_ang": 1.602, "bond_order": 0.95, "charge": -1.08, "hydrogen_bonds_accepted": 2, "angle_from_the_leaving_atom": 113}, {"atoms": "Si2–O3", "group": "OH", "length_ang": 1.672, "bond_order": 0.71, "charge": -0.95, "hydrogen_bonds_accepted": 0, "angle_from_the_leaving_atom": 103}, {"atoms": "Si2–Si4", "group": "SiH₃", "length_ang": 2.371, "bond_order": 0.88, "charge": 0.24, "angle_from_the_leaving_atom": 108}]}, {"point": "saddle 1", "what": "Between the two ends of its descents, Si2–O9 forms.", "unstable_mode_per_cm": "150i", "that_mode_mostly_changes": ["Si2–O9"], "free_energy_at_25_C_kJ_per_mol": {"ωB97M-V": 32.3, "PBE0-D3(BJ)": 35.5, "r²SCAN-D4": 25.8, "LC-ωPBE-D3(BJ)": 41.5, "CCSD(T)": 38.5, "ωB97M-V in C-PCM": 26.2}, "energy_without_thermal_terms_by_ωB97M-V_kJ_per_mol": -46.2, "centre": "Si2", "centre's_charge": 1.23, "centre's_neighbours": [{"atoms": "Si2–H5", "group": "H, which leaves", "length_ang": 1.504, "bond_order": 0.82, "charge": -0.25}, {"atoms": "Si2–O1", "group": "OH", "length_ang": 1.675, "bond_order": 0.72, "charge": -0.92, "hydrogen_bonds_accepted": 0, "angle_from_the_leaving_atom": 97}, {"atoms": "Si2–O3", "group": "OH", "length_ang": 1.658, "bond_order": 0.76, "charge": -0.93, "hydrogen_bonds_accepted": 0, "angle_from_the_leaving_atom": 98}, {"atoms": "Si2–Si4", "group": "SiH₃", "length_ang": 2.342, "bond_order": 0.91, "charge": 0.29, "angle_from_the_leaving_atom": 105}, {"atoms": "Si2–O9", "group": "OH", "length_ang": 2.412, "bond_order": 0.17, "charge": -0.9, "hydrogen_bonds_accepted": 2, "angle_from_the_leaving_atom": 177}]}, {"point": "intermediate 1", "what": "an adduct", "molecules": "Si₂H₇O₃⁻ + 3 H₂O", "free_energy_at_25_C_kJ_per_mol": {"ωB97M-V": 9.7, "PBE0-D3(BJ)": 12.9, "r²SCAN-D4": 7.2, "LC-ωPBE-D3(BJ)": 19.7, "CCSD(T)": 11.1, "ωB97M-V in C-PCM": 2.5}, "energy_without_thermal_terms_by_ωB97M-V_kJ_per_mol": -70.0, "centre": "Si2", "centre's_charge": 1.28, "centre's_neighbours": [{"atoms": "Si2–H5", "group": "H, which leaves", "length_ang": 1.57, "bond_order": 0.72, "charge": -0.33}, {"atoms": "Si2–O1", "group": "OH", "length_ang": 1.718, "bond_order": 0.64, "charge": -0.88, "hydrogen_bonds_accepted": 1, "angle_from_the_leaving_atom": 89}, {"atoms": "Si2–O3", "group": "OH", "length_ang": 1.777, "bond_order": 0.52, "charge": -0.91, "hydrogen_bonds_accepted": 1, "angle_from_the_leaving_atom": 176}, {"atoms": "Si2–Si4", "group": "SiH₃", "length_ang": 2.377, "bond_order": 0.86, "charge": 0.24, "angle_from_the_leaving_atom": 88}, {"atoms": "Si2–O6", "group": "OH", "length_ang": 1.719, "bond_order": 0.64, "charge": -0.89, "hydrogen_bonds_accepted": 1, "angle_from_the_leaving_atom": 90}]}, {"point": "saddle 2", "what": "Between the two ends of its descents, Si2–H5 breaks.", "unstable_mode_per_cm": "232i", "that_mode_mostly_changes": ["Si2–H5"], "free_energy_at_25_C_kJ_per_mol": {"ωB97M-V": 29.4, "PBE0-D3(BJ)": 27.3, "r²SCAN-D4": 19.8, "LC-ωPBE-D3(BJ)": 38.7, "CCSD(T)": 38.0, "ωB97M-V in C-PCM": 24.9}, "energy_without_thermal_terms_by_ωB97M-V_kJ_per_mol": -41.4, "centre": "Si2", "centre's_charge": 1.45, "centre's_neighbours": [{"atoms": "Si2–H5", "group": "H, which leaves", "length_ang": 2.169, "bond_order": 0.23, "charge": -0.45}, {"atoms": "Si2–O1", "group": "OH", "length_ang": 1.668, "bond_order": 0.72, "charge": -0.93, "hydrogen_bonds_accepted": 0, "angle_from_the_leaving_atom": 85}, {"atoms": "Si2–O3", "group": "OH", "length_ang": 1.693, "bond_order": 0.66, "charge": -0.94, "hydrogen_bonds_accepted": 0, "angle_from_the_leaving_atom": 171}, {"atoms": "Si2–Si4", "group": "SiH₃", "length_ang": 2.323, "bond_order": 0.9, "charge": 0.28, "angle_from_the_leaving_atom": 70}, {"atoms": "Si2–O6", "group": "OH", "length_ang": 1.665, "bond_order": 0.72, "charge": -0.94, "hydrogen_bonds_accepted": 0, "angle_from_the_leaving_atom": 85}]}, {"point": "intermediate 2", "what": "an intermediate with the bond broken and a new group on the centre", "molecules": "Si₂H₆O₃ + H⁻ + 3 H₂O", "free_energy_at_25_C_kJ_per_mol": {"ωB97M-V": 4.0, "PBE0-D3(BJ)": -0.7, "r²SCAN-D4": -10.6, "LC-ωPBE-D3(BJ)": 11.5, "CCSD(T)": 12.5, "ωB97M-V in C-PCM": -4.9}, "energy_without_thermal_terms_by_ωB97M-V_kJ_per_mol": -58.1, "centre": "Si2", "centre's_charge": 1.53, "centre's_neighbours": [{"atoms": "Si2–H5", "group": "H, which leaves", "length_ang": 3.538, "bond_order": 0, "charge": -0.53}, {"atoms": "Si2–O1", "group": "OH", "length_ang": 1.645, "bond_order": 0.76, "charge": -0.95, "hydrogen_bonds_accepted": 0, "angle_from_the_leaving_atom": 114}, {"atoms": "Si2–O3", "group": "OH", "length_ang": 1.651, "bond_order": 0.74, "charge": -0.95, "hydrogen_bonds_accepted": 0, "angle_from_the_leaving_atom": 76}, {"atoms": "Si2–Si4", "group": "SiH₃", "length_ang": 2.343, "bond_order": 0.9, "charge": 0.29, "angle_from_the_leaving_atom": 135}, {"atoms": "Si2–O8", "group": "OH", "length_ang": 1.639, "bond_order": 0.79, "charge": -0.96, "hydrogen_bonds_accepted": 0, "angle_from_the_leaving_atom": 36}]}, {"point": "saddle 3", "what": "Between the two ends of its descents, H10 moves from O1 to H5.", "unstable_mode_per_cm": "976i", "that_mode_mostly_changes": ["H5–H10", "O1–H10"], "free_energy_at_25_C_kJ_per_mol": {"ωB97M-V": 8.8, "PBE0-D3(BJ)": 3.6, "r²SCAN-D4": -9.6, "LC-ωPBE-D3(BJ)": 18.1, "CCSD(T)": 17.2, "ωB97M-V in C-PCM": 1.6}, "energy_without_thermal_terms_by_ωB97M-V_kJ_per_mol": -52.5, "centre": "Si2", "centre's_charge": 1.5, "centre's_neighbours": [{"atoms": "Si2–H5", "group": "H, which leaves", "length_ang": 3.449, "bond_order": 0, "charge": -0.45}, {"atoms": "Si2–O1", "group": "OH", "length_ang": 1.613, "bond_order": 0.88, "charge": -1.0, "hydrogen_bonds_accepted": 0, "angle_from_the_leaving_atom": 33}, {"atoms": "Si2–O3", "group": "OH", "length_ang": 1.681, "bond_order": 0.67, "charge": -0.91, "hydrogen_bonds_accepted": 1, "angle_from_the_leaving_atom": 86}, {"atoms": "Si2–Si4", "group": "SiH₃", "length_ang": 2.344, "bond_order": 0.91, "charge": 0.3, "angle_from_the_leaving_atom": 143}, {"atoms": "Si2–O6", "group": "OH", "length_ang": 1.651, "bond_order": 0.76, "charge": -0.95, "hydrogen_bonds_accepted": 0, "angle_from_the_leaving_atom": 98}], "other_changing_bonds": [{"atoms": "O1–H10", "length_ang": 1.145, "bond_order": 0.48}, {"atoms": "H5–H10", "length_ang": 1.116, "bond_order": 0.39}]}, {"point": "the products' complex", "molecules": "Si₂H₅O₃⁻ + H₂ + 3 H₂O", "free_energy_at_25_C_kJ_per_mol": {"ωB97M-V": -100.9, "PBE0-D3(BJ)": -94.5, "r²SCAN-D4": -108.8, "LC-ωPBE-D3(BJ)": -93.0, "CCSD(T)": -101.6, "ωB97M-V in C-PCM": -103.9}, "energy_without_thermal_terms_by_ωB97M-V_kJ_per_mol": -145.2, "centre": "Si2", "centre's_charge": 1.55, "centre's_neighbours": [{"atoms": "Si2–H5", "group": "H₂, which leaves", "length_ang": 4.033, "bond_order": 0, "charge": 0.0}, {"atoms": "Si2–O1", "group": "O", "length_ang": 1.593, "bond_order": 0.95, "charge": -1.09, "hydrogen_bonds_accepted": 2}, {"atoms": "Si2–O3", "group": "OH", "length_ang": 1.661, "bond_order": 0.71, "charge": -0.95, "hydrogen_bonds_accepted": 0}, {"atoms": "Si2–Si4", "group": "SiH₃", "length_ang": 2.356, "bond_order": 0.84, "charge": 0.2}, {"atoms": "Si2–O6", "group": "OH", "length_ang": 1.673, "bond_order": 0.69, "charge": -0.93, "hydrogen_bonds_accepted": 0}]}], "barrier": {"at_25_C_kJ_per_mol": {"ωB97M-V": 42.2, "PBE0-D3(BJ)": 49.1, "r²SCAN-D4": 44.5, "LC-ωPBE-D3(BJ)": 45.5, "CCSD(T)": 47.4, "ωB97M-V in C-PCM": 39.0}, "range_over_the_methods_kJ_per_mol": 10.1, "that_range_as_percent_of_ωB97M-V's_barrier": 24, "by_ωB97M-V_it_runs": "from the reactants' complex to saddle 1", "its_parts_by_ωB97M-V_kJ_per_mol": {"energy_in_a_vacuum": 36.4, "the_continuum": 4.5, "zero_point_energy": -1.8, "thermal_enthalpy": -2.8, "minus_T_times_entropy": 5.9}, "the_same_rise_by_the_structures'_B3LYP-D4_kJ_per_mol": 57.4}, "rates": [{"celsius": 25, "barrier_by_ωB97M-V_kJ_per_mol": 42.2, "log10_of_the_rate_per_second_with_1_mol_per_L_of_etchant": {"ωB97M-V": 5.4, "PBE0-D3(BJ)": 4.2, "r²SCAN-D4": 5.0, "LC-ωPBE-D3(BJ)": 4.8, "CCSD(T)": 4.5, "ωB97M-V in C-PCM": 6.0}, "log10_of_the_dilute_rate_constant_from_the_separate_reactants_by_ωB97M-V_L_per_mol_s": 7.1}, {"celsius": 80, "barrier_by_ωB97M-V_kJ_per_mol": 43.9, "log10_of_the_rate_per_second_with_1_mol_per_L_of_etchant": {"ωB97M-V": 6.4, "PBE0-D3(BJ)": 5.5, "r²SCAN-D4": 6.2, "LC-ωPBE-D3(BJ)": 5.0, "CCSD(T)": 5.5, "ωB97M-V in C-PCM": 7.0}}], "another_path": {"mechanism": "associative: the centre takes a new group, and the bond breaks afterwards", "points": ["the reactants' complex", "saddle 1", "intermediate 1", {"point": "saddle 4", "what": "Between the two ends of its descents, Si2–H5 breaks and H15 moves from O1 to H5.", "unstable_mode_per_cm": "279i", "that_mode_mostly_changes": ["Si2–H5"], "free_energy_at_25_C_kJ_per_mol": {"ωB97M-V": 30.6, "PBE0-D3(BJ)": 31.1, "r²SCAN-D4": 25.1, "LC-ωPBE-D3(BJ)": 40.5, "CCSD(T)": 39.3, "ωB97M-V in C-PCM": 23.6}, "energy_without_thermal_terms_by_ωB97M-V_kJ_per_mol": -36.6, "centre": "Si2", "centre's_charge": 1.44, "centre's_neighbours": [{"atoms": "Si2–H5", "group": "H, which leaves", "length_ang": 2.26, "bond_order": 0.21, "charge": -0.52}, {"atoms": "Si2–O1", "group": "OH", "length_ang": 1.687, "bond_order": 0.66, "charge": -0.89, "hydrogen_bonds_accepted": 1, "angle_from_the_leaving_atom": 78}, {"atoms": "Si2–O3", "group": "OH", "length_ang": 1.671, "bond_order": 0.71, "charge": -0.95, "hydrogen_bonds_accepted": 0, "angle_from_the_leaving_atom": 172}, {"atoms": "Si2–Si4", "group": "SiH₃", "length_ang": 2.321, "bond_order": 0.92, "charge": 0.3, "angle_from_the_leaving_atom": 70}, {"atoms": "Si2–O8", "group": "OH", "length_ang": 1.662, "bond_order": 0.73, "charge": -0.94, "hydrogen_bonds_accepted": 0, "angle_from_the_leaving_atom": 86}]}, "the products' complex"], "barrier_at_25_C_kJ_per_mol": {"ωB97M-V": 42.2, "PBE0-D3(BJ)": 49.1, "r²SCAN-D4": 44.5, "LC-ωPBE-D3(BJ)": 45.5, "CCSD(T)": 48.2, "ωB97M-V in C-PCM": 39.0}}, "net_reaction": {"about": "That bond's reaction with the neutral reagent, between separate molecules in the continuum with no explicit water, each at 1 mol/L but for water, which is pure. Against eight measured equilibria, ωB97M-V's net reactions are 28 kJ/mol (109%) too favourable for the four in which HF replaces a borate's OH, and 6 (47%) off on average for the rest.", "smiles": "O + O[SiH](O)[SiH3] >> O[Si](O)(O)[SiH3] + [H][H]", "free_energy_at_25_C_kJ_per_mol": {"ωB97M-V": -91.1, "PBE0-D3(BJ)": -84.4, "r²SCAN-D4": -98.3, "LC-ωPBE-D3(BJ)": -86.8, "CCSD(T)": -89.6, "ωB97M-V in C-PCM": -98.5}, "energy_without_thermal_terms_by_ωB97M-V_kJ_per_mol": -79.8}, "starts_in_the_search": 8885, "series": ["Si–H, with OH or SiH₃ on the centre, in which what changes is the number of SiH₃ groups on the centre", "Si(SiH₃)–H, with H or OH on the centre, in which what changes is the number of OH groups on the centre", "Si(SiH₃)(OH)₂–H with each etchant"], "structures_ang": {"the separate cluster": ["O -0.580 -1.739 -0.447", "Si -0.658 -0.163 0.062", "O -0.784 -0.036 1.710", "Si 1.394 0.815 -0.506", "H -1.400 -2.255 -0.507", "H -1.851 0.473 -0.554", "H -1.647 -0.178 2.130", "H 1.439 2.221 -0.027", "H 2.509 0.057 0.121", "H 1.578 0.806 -1.981"], "the reactants' complex": ["O -1.443 -0.697 -0.654", "Si -0.900 0.508 -1.559", "O -0.908 1.992 -0.789", "Si 1.316 0.100 -2.296", "H -1.742 0.766 -2.770", "O 0.335 -2.116 0.615", "O -2.413 -0.069 1.717", "O 1.816 -0.145 1.759", "O -0.273 1.692 1.876", "H -0.354 -1.598 0.081", "H -0.607 1.973 0.155", "H 2.320 0.254 -1.202", "H 1.496 -1.276 -2.847", "H 1.727 1.044 -3.378", "H 0.809 -2.661 -0.030", "H -2.085 -0.342 0.803", "H -2.329 -0.863 2.265", "H 1.327 -0.893 1.323", "H 2.442 0.161 1.085", "H 0.507 1.087 1.870", "H -1.044 1.084 1.974"], "saddle 1": ["O 0.735 -2.292 1.150", "Si 0.268 -0.781 1.701", "O -1.304 -0.329 1.432", "Si 1.867 0.929 1.654", "H 0.133 -1.146 3.154", "O -1.205 -1.698 -1.950", "O -0.307 1.998 -1.457", "O -2.591 0.504 -0.944", "O 0.550 -0.300 -0.645", "H 0.888 -2.275 0.191", "H -0.997 -1.659 -2.895", "H 2.400 1.257 3.014", "H 3.053 0.577 0.823", "H 1.305 2.200 1.118", "H -0.451 -1.191 -1.485", "H -1.913 1.180 -1.177", "H -0.108 2.650 -0.769", "H -1.613 -0.010 0.555", "H -2.276 -0.300 -1.416", "H 1.464 -0.436 -0.934", "H 0.102 1.121 -1.121"], "intermediate 1": ["O -1.279 0.739 -0.180", "Si -0.638 -0.850 -0.308", "O 0.922 -0.089 -0.685", "Si -0.779 -2.058 -2.351", "H -2.051 -1.432 0.056", "O 0.053 -1.635 1.056", "O 2.037 1.821 0.868", "O -0.414 3.189 0.638", "O 1.495 -0.079 2.875", "H -2.216 0.710 0.059", "H 1.606 -0.738 -0.900", "H 0.399 -2.118 -3.275", "H -1.902 -1.503 -3.174", "H -1.165 -3.481 -2.091", "H -0.603 -2.160 1.538", "H 1.301 2.470 0.878", "H 1.680 1.112 0.268", "H -0.731 2.314 0.297", "H -0.447 3.782 -0.127", "H 1.748 0.670 2.291", "H 0.986 -0.664 2.269"], "saddle 2": ["O 1.328 -1.500 -0.066", "Si 1.458 -0.081 0.802", "O 2.772 -0.486 1.790", "Si 2.263 1.811 -0.279", "H -0.031 0.687 -0.576", "O 0.280 0.106 1.965", "O -3.383 -1.231 -0.337", "O -0.993 -1.211 -1.694", "O -2.103 1.046 0.771", "H 0.585 -1.563 -0.697", "H 2.661 -1.277 2.341", "H 3.649 2.254 0.094", "H 2.288 1.583 -1.750", "H 1.374 2.973 -0.003", "H -0.612 0.376 1.660", "H -3.385 -2.007 0.244", "H -2.569 -1.328 -0.890", "H -0.650 -0.322 -1.323", "H -0.922 -1.136 -2.658", "H -2.655 0.280 0.499", "H -1.355 1.027 0.107"], "intermediate 2": ["O -1.307 0.326 1.716", "Si -0.538 -0.807 0.805", "O -1.107 -0.698 -0.742", "Si -1.082 -2.868 1.776", "H 2.226 0.449 -1.013", "O 0.850 -0.857 -2.619", "O 0.808 2.491 -1.185", "O 1.092 -0.632 0.816", "O -0.745 2.871 1.010", "H 1.479 -0.316 -2.043", "H -0.454 -0.797 -1.484", "H -0.560 -2.974 3.167", "H -0.497 -3.989 0.989", "H -2.556 -3.077 1.831", "H -1.127 1.282 1.496", "H 1.386 1.666 -1.115", "H 0.681 -0.299 -3.394", "H 0.227 2.312 -1.941", "H 1.575 -0.154 0.041", "H -0.155 2.755 0.218", "H -0.195 3.316 1.672"], "saddle 3": ["O -1.461 0.381 0.260", "Si -0.206 1.306 -0.151", "O 0.746 1.436 1.228", "Si -0.917 3.420 -0.873", "H -1.306 -1.689 1.157", "O 0.734 0.703 -1.367", "O 1.731 -1.760 -0.783", "O -0.758 -2.972 -0.956", "O 1.151 -1.313 1.952", "H -1.367 -0.667 0.713", "H 1.599 1.887 1.132", "H -1.724 3.323 -2.119", "H 0.238 4.320 -1.150", "H -1.760 4.076 0.164", "H 1.143 -0.193 -1.215", "H 0.915 -2.288 -0.956", "H 1.715 -1.659 0.196", "H -1.027 -2.506 -0.114", "H -0.797 -3.916 -0.739", "H 1.138 -0.336 1.882", "H 0.214 -1.555 1.741"], "the products' complex": ["O -0.176 -1.215 -0.289", "Si -0.623 -0.237 0.887", "O 0.177 -0.472 2.324", "Si -0.321 1.999 0.212", "H -4.103 0.341 -1.066", "O -2.202 -0.444 1.399", "O -0.853 -0.718 -2.801", "O 2.897 -0.640 1.925", "O 2.398 -1.594 -0.574", "H -0.610 -0.880 -1.840", "H 1.162 -0.510 2.252", "H 1.118 2.283 -0.067", "H -1.061 2.307 -1.048", "H -0.764 3.004 1.223", "H -2.877 -0.372 0.708", "H -3.478 0.081 -1.417", "H -0.905 0.246 -2.881", "H 3.297 0.241 1.868", "H 2.833 -0.957 0.986", "H 1.398 -1.444 -0.508", "H 2.695 -1.019 -1.295"], "saddle 4": ["O -1.285 0.018 0.439", "Si 0.003 -0.155 -0.635", "O 0.164 -1.818 -0.655", "Si -0.403 0.404 -2.851", "H -0.462 2.051 -0.787", "O 1.413 3.101 0.247", "O -1.176 -1.245 2.868", "O 1.456 0.313 0.022", "O 0.652 -2.997 1.812", "H 0.560 2.763 -0.224", "H 0.380 -2.260 0.201", "H -0.305 -0.733 -3.827", "H 0.573 1.427 -3.315", "H -1.776 0.956 -3.004", "H -1.524 0.959 0.498", "H -2.034 -1.660 3.046", "H 1.923 3.534 -0.455", "H -1.294 -0.763 2.013", "H 1.588 1.277 0.154", "H 1.528 -2.758 2.152", "H 0.019 -2.414 2.300"]}, "run_times": ["search by a learned potential (OrbMol-v2) plus a model of solvation, 3 runs (11 to 21 atoms): 36 to 1,200 s each on 16 vCPUs (AMD EPYC).", "convergence of saddles, with the descents to their ends, by B3LYP-D4 in C-PCM water, in PySCF, 4 runs (21 atoms): 346 to 482 s each on 8 vCPUs (AMD EPYC).", "relaxation of the lowest candidates by B3LYP-D4 in C-PCM water, in PySCF, 4 runs (21 atoms): 173 to 350 s each on 8 vCPUs (AMD EPYC).", "vibrations by B3LYP-D4 in C-PCM water, in PySCF, 8 runs (21 atoms): 286 to 515 s each on 16 vCPUs (AMD EPYC, Intel Xeon).", "search by a learned potential (OrbMol-v2) plus a model of solvation, 3 runs (2 to 10 atoms): 10 to 215 s each on 4 vCPUs (AMD EPYC).", "relaxation of the lowest candidates by B3LYP-D4 in C-PCM water, in PySCF, 5 runs (2 to 11 atoms): 12 to 112 s each on 4 vCPUs (AMD EPYC).", "vibrations by B3LYP-D4 in C-PCM water, in PySCF, 5 runs (2 to 11 atoms): 4 to 167 s each on 4 vCPUs (AMD EPYC).", "def2-TZVPD single points in PySCF, in four functionals in SMD water, and in ωB97M-V also in C-PCM and a vacuum, 13 runs (2 to 21 atoms): 5 to 496 s each on 4 vCPUs (AMD EPYC, Intel Xeon)."]}